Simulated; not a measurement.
{"series": "the step X–Y + H₂ → X–H + H–Y (X and Y are the bond's own atoms), at the bonds of one interface in a stack of orthorhombic Hf₀.₅Zr₀.₅O₂(100) on amorphous SiO₂, at interface 1, orthorhombic Hf₀.₅Zr₀.₅O₂(100) under amorphous SiO₂", "what_changes": "the bond", "about": "These values are gathered from the members' own records, and the series may have further members that aren't given here. A pair of members is compared in the methods that have both. The methods disagree on it if two put it in opposite orders, each by more than any stated margin, and it's otherwise too close to tell if one is within that margin. Signs are counted likewise. A percentage is null where the mean size is within the margin. Agreement between methods doesn't show that they're right.", "quantities": [{"quantity": "the barrier from the start, in eV", "methods_and_checks": ["Plane-wave PAW DFT, with waves that fade out about a cutoff of 510 eV and end at 561, the one k-point (¼, ¼, ¼) and 0.01 eV of Gaussian smearing. A learned potential proposed each route, and r²SCAN and HSE06 each relaxed its ends and its elastic band, unless a member's note says otherwise. The other hybrids are single points on HSE06's path, and the other functionals on r²SCAN's. Each member has its own lowest route, so the partner atoms can differ, as well as what the series changes. A route has a start and an end. Each is this route's own local minimum, with the reactants or the products side by side, and their lowest form can lie well under it. Against 10 measured activation energies of H₂'s reaction with dangling bonds and of the H's loss, with zero-point terms, HSE06 was 0.35 eV off on average (16% of their size). That missed our marks, but beat predicting no change between like cases. The others' mean misses were: HISS 0.36 eV (17%), r²SCAN 0.39 eV (18%). At the Si and Ge of a channel, its barriers counted from H₂ in the gas were on average 0.33 eV too low (21%), and its energies to free an H atom 0.48 eV too high (18%). Some of the measured barriers count from H₂ dissolved in the oxide, which could move that first error by 0.1 eV (6%) either way. Those are all in Si, SiGe, SiC or SiO₂, and no other material's, passivant's or step's energy was checked."], "members": [{"member": "one of the stack's own Hf–O bonds, at Hf49–O205, 0.2 Å into the orthorhombic Hf₀.₅Zr₀.₅O₂ from interface 1, orthorhombic Hf₀.₅Zr₀.₅O₂(100) under amorphous SiO₂", "HSE06": 2.28, "HISS": 2.35, "r²SCAN": 2.43, "r²SCAN+rVV10": 2.44, "RPBE": 2.58}, {"member": "one of the stack's own Si–O bonds, at Si159–O196, 0.6 Å into the amorphous SiO₂ from interface 1, orthorhombic Hf₀.₅Zr₀.₅O₂(100) under amorphous SiO₂", "note": "In HSE06 and r²SCAN an atom over 5 Å away moves by over 0.4 Å between the ends, so the energies may include a change in the stack itself.", "HSE06": 2.73, "HISS": 2.82, "r²SCAN": 2.76, "r²SCAN+rVV10": 2.78, "RPBE": 2.73}, {"member": "one of the stack's own Zr–O bonds, at Zr41–O241, 0.6 Å into the orthorhombic Hf₀.₅Zr₀.₅O₂ from interface 1, orthorhombic Hf₀.₅Zr₀.₅O₂(100) under amorphous SiO₂", "HSE06": 1.54, "HISS": 1.57, "r²SCAN": 1.62, "r²SCAN+rVV10": 1.63, "RPBE": 1.7}], "agreement": {"margin": 0.05, "all methods": {"on_each_member's_sign": {"agree": 3, "disagree": 0}, "on_each_pair's_order": {"agree": 3, "disagree": 0}}, "HISS against HSE06": {"on_each_member's_sign": {"agree": 3, "disagree": 0}, "on_each_pair's_order": {"agree": 3, "disagree": 0}, "mean_difference": 0.0633, "mean_absolute_difference_as_percent_of_the_mean_size": 2.9, "mean_absolute_difference_in_changes_between_members_as_percent_of_their_mean_size": 5.0}, "r²SCAN against HSE06": {"on_each_member's_sign": {"agree": 3, "disagree": 0}, "on_each_pair's_order": {"agree": 3, "disagree": 0}, "mean_difference": 0.0867, "mean_absolute_difference_as_percent_of_the_mean_size": 4.0, "mean_absolute_difference_in_changes_between_members_as_percent_of_their_mean_size": 10.1}, "r²SCAN+rVV10 against HSE06": {"on_each_member's_sign": {"agree": 3, "disagree": 0}, "on_each_pair's_order": {"agree": 3, "disagree": 0}, "mean_difference": 0.1, "mean_absolute_difference_as_percent_of_the_mean_size": 4.6, "mean_absolute_difference_in_changes_between_members_as_percent_of_their_mean_size": 9.2}, "RPBE against HSE06": {"on_each_member's_sign": {"agree": 3, "disagree": 0}, "on_each_pair's_order": {"agree": 3, "disagree": 0}, "mean_difference": 0.153, "mean_absolute_difference_as_percent_of_the_mean_size": 7.0, "mean_absolute_difference_in_changes_between_members_as_percent_of_their_mean_size": 25.2}}}, {"quantity": "the reverse barrier, in eV", "methods_and_checks": ["Plane-wave PAW DFT, with waves that fade out about a cutoff of 510 eV and end at 561, the one k-point (¼, ¼, ¼) and 0.01 eV of Gaussian smearing. A learned potential proposed each route, and r²SCAN and HSE06 each relaxed its ends and its elastic band, unless a member's note says otherwise. The other hybrids are single points on HSE06's path, and the other functionals on r²SCAN's. Each member has its own lowest route, so the partner atoms can differ, as well as what the series changes. A route has a start and an end. Each is this route's own local minimum, with the reactants or the products side by side, and their lowest form can lie well under it. Against 10 measured activation energies of H₂'s reaction with dangling bonds and of the H's loss, with zero-point terms, HSE06 was 0.35 eV off on average (16% of their size). That missed our marks, but beat predicting no change between like cases. The others' mean misses were: HISS 0.36 eV (17%), r²SCAN 0.39 eV (18%). At the Si and Ge of a channel, its barriers counted from H₂ in the gas were on average 0.33 eV too low (21%), and its energies to free an H atom 0.48 eV too high (18%). Some of the measured barriers count from H₂ dissolved in the oxide, which could move that first error by 0.1 eV (6%) either way. Those are all in Si, SiGe, SiC or SiO₂, and no other material's, passivant's or step's energy was checked."], "members": [{"member": "one of the stack's own Hf–O bonds, at Hf49–O205, 0.2 Å into the orthorhombic Hf₀.₅Zr₀.₅O₂ from interface 1, orthorhombic Hf₀.₅Zr₀.₅O₂(100) under amorphous SiO₂", "HSE06": 1.88, "HISS": 1.92, "r²SCAN": 1.93, "r²SCAN+rVV10": 1.91, "RPBE": 2.19}, {"member": "one of the stack's own Si–O bonds, at Si159–O196, 0.6 Å into the amorphous SiO₂ from interface 1, orthorhombic Hf₀.₅Zr₀.₅O₂(100) under amorphous SiO₂", "note": "In HSE06 and r²SCAN an atom over 5 Å away moves by over 0.4 Å between the ends, so the energies may include a change in the stack itself.", "HSE06": 0.67, "HISS": 0.68, "r²SCAN": 0.58, "r²SCAN+rVV10": 0.57, "RPBE": 0.6}, {"member": "one of the stack's own Zr–O bonds, at Zr41–O241, 0.6 Å into the orthorhombic Hf₀.₅Zr₀.₅O₂ from interface 1, orthorhombic Hf₀.₅Zr₀.₅O₂(100) under amorphous SiO₂", "HSE06": 0.87, "HISS": 0.94, "r²SCAN": 0.81, "r²SCAN+rVV10": 0.78, "RPBE": 0.77}], "agreement": {"margin": 0.05, "all methods": {"on_each_member's_sign": {"agree": 3, "disagree": 0}, "on_each_pair's_order": {"agree": 3, "disagree": 0}}, "HISS against HSE06": {"on_each_member's_sign": {"agree": 3, "disagree": 0}, "on_each_pair's_order": {"agree": 3, "disagree": 0}, "mean_difference": 0.04, "mean_absolute_difference_as_percent_of_the_mean_size": 3.5, "mean_absolute_difference_in_changes_between_members_as_percent_of_their_mean_size": 5.0}, "r²SCAN against HSE06": {"on_each_member's_sign": {"agree": 3, "disagree": 0}, "on_each_pair's_order": {"agree": 3, "disagree": 0}, "mean_difference": -0.0333, "mean_absolute_difference_as_percent_of_the_mean_size": 5.8, "mean_absolute_difference_in_changes_between_members_as_percent_of_their_mean_size": 11.6}, "r²SCAN+rVV10 against HSE06": {"on_each_member's_sign": {"agree": 3, "disagree": 0}, "on_each_pair's_order": {"agree": 3, "disagree": 0}, "mean_difference": -0.0533, "mean_absolute_difference_as_percent_of_the_mean_size": 6.4, "mean_absolute_difference_in_changes_between_members_as_percent_of_their_mean_size": 10.7}, "RPBE against HSE06": {"on_each_member's_sign": {"agree": 3, "disagree": 0}, "on_each_pair's_order": {"agree": 3, "disagree": 0}, "mean_difference": 0.0467, "mean_absolute_difference_as_percent_of_the_mean_size": 14.0, "mean_absolute_difference_in_changes_between_members_as_percent_of_their_mean_size": 33.9}}}, {"quantity": "the reaction energy, in eV", "methods_and_checks": ["Plane-wave PAW DFT, with waves that fade out about a cutoff of 510 eV and end at 561, the one k-point (¼, ¼, ¼) and 0.01 eV of Gaussian smearing. A learned potential proposed each route, and r²SCAN and HSE06 each relaxed its ends and its elastic band, unless a member's note says otherwise. The other hybrids are single points on HSE06's path, and the other functionals on r²SCAN's. Each member has its own lowest route, so the partner atoms can differ, as well as what the series changes. A route has a start and an end. Each is this route's own local minimum, with the reactants or the products side by side, and their lowest form can lie well under it. Against 10 measured activation energies of H₂'s reaction with dangling bonds and of the H's loss, with zero-point terms, HSE06 was 0.35 eV off on average (16% of their size). That missed our marks, but beat predicting no change between like cases. The others' mean misses were: HISS 0.36 eV (17%), r²SCAN 0.39 eV (18%). At the Si and Ge of a channel, its barriers counted from H₂ in the gas were on average 0.33 eV too low (21%), and its energies to free an H atom 0.48 eV too high (18%). Some of the measured barriers count from H₂ dissolved in the oxide, which could move that first error by 0.1 eV (6%) either way. Those are all in Si, SiGe, SiC or SiO₂, and no other material's, passivant's or step's energy was checked."], "members": [{"member": "one of the stack's own Hf–O bonds, at Hf49–O205, 0.2 Å into the orthorhombic Hf₀.₅Zr₀.₅O₂ from interface 1, orthorhombic Hf₀.₅Zr₀.₅O₂(100) under amorphous SiO₂", "HSE06": 0.4, "HISS": 0.43, "r²SCAN": 0.5, "r²SCAN+rVV10": 0.54, "RPBE": 0.38}, {"member": "one of the stack's own Si–O bonds, at Si159–O196, 0.6 Å into the amorphous SiO₂ from interface 1, orthorhombic Hf₀.₅Zr₀.₅O₂(100) under amorphous SiO₂", "note": "In HSE06 and r²SCAN an atom over 5 Å away moves by over 0.4 Å between the ends, so the energies may include a change in the stack itself.", "HSE06": 2.07, "HISS": 2.14, "r²SCAN": 2.17, "r²SCAN+rVV10": 2.21, "RPBE": 2.13}, {"member": "one of the stack's own Zr–O bonds, at Zr41–O241, 0.6 Å into the orthorhombic Hf₀.₅Zr₀.₅O₂ from interface 1, orthorhombic Hf₀.₅Zr₀.₅O₂(100) under amorphous SiO₂", "HSE06": 0.67, "HISS": 0.64, "r²SCAN": 0.81, "r²SCAN+rVV10": 0.85, "RPBE": 0.93}], "agreement": {"margin": 0.05, "all methods": {"on_each_member's_sign": {"agree": 3, "disagree": 0}, "on_each_pair's_order": {"agree": 3, "disagree": 0}}, "HISS against HSE06": {"on_each_member's_sign": {"agree": 3, "disagree": 0}, "on_each_pair's_order": {"agree": 3, "disagree": 0}, "mean_difference": 0.0233, "mean_absolute_difference_as_percent_of_the_mean_size": 4.1, "mean_absolute_difference_in_changes_between_members_as_percent_of_their_mean_size": 6.0}, "r²SCAN against HSE06": {"on_each_member's_sign": {"agree": 3, "disagree": 0}, "on_each_pair's_order": {"agree": 3, "disagree": 0}, "mean_difference": 0.113, "mean_absolute_difference_as_percent_of_the_mean_size": 10.8, "mean_absolute_difference_in_changes_between_members_as_percent_of_their_mean_size": 2.4}, "r²SCAN+rVV10 against HSE06": {"on_each_member's_sign": {"agree": 3, "disagree": 0}, "on_each_pair's_order": {"agree": 3, "disagree": 0}, "mean_difference": 0.153, "mean_absolute_difference_as_percent_of_the_mean_size": 14.6, "mean_absolute_difference_in_changes_between_members_as_percent_of_their_mean_size": 2.4}, "RPBE against HSE06": {"on_each_member's_sign": {"agree": 3, "disagree": 0}, "on_each_pair's_order": {"agree": 3, "disagree": 0}, "mean_difference": 0.1, "mean_absolute_difference_as_percent_of_the_mean_size": 10.8, "mean_absolute_difference_in_changes_between_members_as_percent_of_their_mean_size": 16.8}}}, {"quantity": "the top's height over the separated reactants, with the site neutral, any molecule in the gas and any carrier at the band edge of orthorhombic Hf₀.₅Zr₀.₅O₂, in eV", "methods_and_checks": ["Plane-wave PAW DFT, with waves that fade out about a cutoff of 510 eV and end at 561, the one k-point (¼, ¼, ¼) and 0.01 eV of Gaussian smearing. A learned potential proposed each route, and r²SCAN and HSE06 each relaxed its ends and its elastic band, unless a member's note says otherwise. The other hybrids are single points on HSE06's path, and the other functionals on r²SCAN's. Each member has its own lowest route, so the partner atoms can differ, as well as what the series changes. A route has a start and an end. Each is this route's own local minimum, with the reactants or the products side by side, and their lowest form can lie well under it. Against 10 measured activation energies of H₂'s reaction with dangling bonds and of the H's loss, with zero-point terms, HSE06 was 0.35 eV off on average (16% of their size). That missed our marks, but beat predicting no change between like cases. The others' mean misses were: HISS 0.36 eV (17%), r²SCAN 0.39 eV (18%). At the Si and Ge of a channel, its barriers counted from H₂ in the gas were on average 0.33 eV too low (21%), and its energies to free an H atom 0.48 eV too high (18%). Some of the measured barriers count from H₂ dissolved in the oxide, which could move that first error by 0.1 eV (6%) either way. Those are all in Si, SiGe, SiC or SiO₂, and no other material's, passivant's or step's energy was checked."], "members": [{"member": "one of the stack's own Hf–O bonds, at Hf49–O205, 0.2 Å into the orthorhombic Hf₀.₅Zr₀.₅O₂ from interface 1, orthorhombic Hf₀.₅Zr₀.₅O₂(100) under amorphous SiO₂", "HSE06": 2.26, "HISS": 2.32, "r²SCAN": 2.37, "r²SCAN+rVV10": 2.29, "RPBE": 2.68}, {"member": "one of the stack's own Si–O bonds, at Si159–O196, 0.6 Å into the amorphous SiO₂ from interface 1, orthorhombic Hf₀.₅Zr₀.₅O₂(100) under amorphous SiO₂", "note": "In HSE06 and r²SCAN an atom over 5 Å away moves by over 0.4 Å between the ends, so the energies may include a change in the stack itself.", "HSE06": 2.72, "HISS": 2.78, "r²SCAN": 2.69, "r²SCAN+rVV10": 2.62, "RPBE": 2.83}, {"member": "one of the stack's own Zr–O bonds, at Zr41–O241, 0.6 Å into the orthorhombic Hf₀.₅Zr₀.₅O₂ from interface 1, orthorhombic Hf₀.₅Zr₀.₅O₂(100) under amorphous SiO₂", "HSE06": 1.73, "HISS": 1.73, "r²SCAN": 1.73, "r²SCAN+rVV10": 1.62, "RPBE": 2.14}], "agreement": {"margin": 0.05, "all methods": {"on_each_member's_sign": {"agree": 3, "disagree": 0}, "on_each_pair's_order": {"agree": 3, "disagree": 0}}, "HISS against HSE06": {"on_each_member's_sign": {"agree": 3, "disagree": 0}, "on_each_pair's_order": {"agree": 3, "disagree": 0}, "mean_difference": 0.04, "mean_absolute_difference_as_percent_of_the_mean_size": 1.8, "mean_absolute_difference_in_changes_between_members_as_percent_of_their_mean_size": 6.1}, "r²SCAN against HSE06": {"on_each_member's_sign": {"agree": 3, "disagree": 0}, "on_each_pair's_order": {"agree": 3, "disagree": 0}, "mean_difference": 0.0267, "mean_absolute_difference_as_percent_of_the_mean_size": 2.1, "mean_absolute_difference_in_changes_between_members_as_percent_of_their_mean_size": 14.1}, "r²SCAN+rVV10 against HSE06": {"on_each_member's_sign": {"agree": 3, "disagree": 0}, "on_each_pair's_order": {"agree": 3, "disagree": 0}, "mean_difference": -0.06, "mean_absolute_difference_as_percent_of_the_mean_size": 3.6, "mean_absolute_difference_in_changes_between_members_as_percent_of_their_mean_size": 14.1}, "RPBE against HSE06": {"on_each_member's_sign": {"agree": 3, "disagree": 0}, "on_each_pair's_order": {"agree": 3, "disagree": 0}, "mean_difference": 0.313, "mean_absolute_difference_as_percent_of_the_mean_size": 14.0, "mean_absolute_difference_in_changes_between_members_as_percent_of_their_mean_size": 31.3}}}]}